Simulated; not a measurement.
{"formula": "ScMg6Ag", "space_group": "P4/mmm", "property": "plasma frequency and Fermi velocity", "method": {"name": "r²SCAN", "program": "The DFT code and BoltzTraP2 26.3.1", "known_error": "In our tests on 28 metals, its plasma frequencies missed the measured ones by 13% in the median and were mostly too high, most of all in the magnets Fe and FeSn, at 1.7 and 2.6 times the measured."}, "notes": ["BoltzTraP2 interpolated the bands from 126 irreducible k-points. The sums over the Fermi surface are at 300 K, without spin–orbit coupling. The plasma frequency is Drude's, unscreened. All electrons are taken to have one mean free path λ, which isn't calculated. Correlations that make electrons heavier are left out."], "caution": "The crystal's structure or ground state is in some doubt; see the notes after the results.", "structure": {"cell": {"a": 4.701, "c": 7.696}, "sites": [["Sc", "1a", 0, 0, 0], ["Mg", "1c", 0.5, 0.5, 0], ["Mg", "1d", 0.5, 0.5, 0.5], ["Mg", "4i", 0, 0.5, 0.2703], ["Ag", "1b", 0, 0, 0.5]], "relaxed_in": "r²SCAN", "starting_structure": "a calculated one from the Alexandria database"}, "values": {"plasma_frequency_eV": 4.82, "rms_fermi_velocity_1e5_m_per_s": 6.81, "resistivity_times_mean_free_path_1e-16_ohm_m2": 15.4, "lowest_plasma_frequency_eV": 4.08, "highest_plasma_frequency_eV": 5.15, "resistivity_times_mean_free_path_along_best_axis_1e-16_ohm_m2": 13.8, "resistivity_times_mean_free_path_along_worst_axis_1e-16_ohm_m2": 20.2}, "ground_state": {"method": "r²SCAN", "program": "dft", "energy_above_hull_meV_per_atom": 39, "magnetic_order": "none"}, "notes_on_the_results": {"notes": ["The plasma frequency is 5.15 eV in the ab plane and 4.08 along c, with a root mean square of 4.82. On their own k-mesh, these sums have 0.41 states per eV and atom at the Fermi level.", "The resistivity times λ is 13.8 × 10⁻¹⁶ Ω m² in the ab plane and 20.2 along c, with a harmonic mean of 15.4.", "The remaining notes are on the crystal's structure and ground state.", "The crystal's relaxation moved far from the starting structure."]}, "run_times": {"this_property": ["r²SCAN single point with band energies, 2 runs (8 atoms, 294 k-points): 13 s (bands at 50 k-points) and 13 s (bands at 126 k-points) on 4 vCPUs (AMD EPYC).", "r²SCAN single point with band energies (8 atoms, 294 k-points, bands at 320 k-points): 10 s on 16 vCPUs (AMD EPYC).", "BoltzTraP2, band interpolation and Boltzmann transport, 2 runs (8 atoms): 8 s (6 bands, 50 irreducible k-points) and 10 s (7 bands, 126 irreducible k-points) on 4 vCPUs (AMD EPYC).", "Together these used 5.6 vCPU-minutes."]}}